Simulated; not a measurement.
{"formula": "Ca5Sn2As6", "space_group": "Pbam", "property": "surface energy and band edges", "of": {"face": "(1 0 0)", "termination": "half a plane of Ca, with As at 0.79 Å beneath it as cut"}, "method": {"name": "r²SCAN+rVV10 on a slab, with HSE06 for the band edges that are marked so", "program": "dft", "known_error": "In our tests on ten faces, ionisation energies were on average 0.4 eV off in HSE06 and 0.8 in r²SCAN, and up to 1.1 and 1.7 too low (MgO), and seven faces' affinities 0.3 and 0.4 eV off on average, and up to 0.9 and 1.2; the surface energy is untested."}, "notes": ["The cut leaves half of one plane on each side, and a face that ends in a whole plane can have very different values.", "The cut breaks 16.1 Ca–As (2.99 to 3.16 Å) bonds per nm², for the two new faces together.", "The slab is bare and stoichiometric. A learned potential (PET-OMat) chose its cut and starting positions, from which r²SCAN+rVV10 relaxed it, with its middle held. A reconstruction may have been missed.", "The values leave out spin–orbit coupling."], "caution": "Some of these results are doubtful; see the notes after them.", "structure": {"cell": {"a": 11.806, "b": 13.577, "c": 4.124}, "sites": [["Ca", "2a", 0, 0, 0], ["Ca", "4g", 0.1234, 0.2396, 0], ["Ca", "4g", 0.128, 0.5656, 0], ["Sn", "4h", 0.2141, 0.8927, 0.5], ["As", "4g", 0.1259, 0.7982, 0], ["As", "4h", 0.0674, 0.3877, 0.5], ["As", "4h", 0.1693, 0.0808, 0.5]], "relaxed_in": "r²SCAN+rVV10", "starting_structure": "a calculated one from the Materials Project", "slab": {"atoms": 104, "thickness_A": 23.6, "surface_cell": {"a": 8.25, "b": 13.58, "gamma": 90.0}}}, "values": {"surface_energy_J_per_m2": 0.66, "ionisation_energy_eV": 3.25, "electron_affinity_eV": 2.71, "ionisation_energy_hse06_eV": 3.35, "electron_affinity_hse06_eV": 2.55, "gap_at_face_eV": 0.54, "tensile_surface_stress_averaged_over_directions_N_per_m": 0.6, "outer_atoms_move_out_from_slab_middle_A": {"Ca": -0.42}}, "ground_state": {"method": "r²SCAN+rVV10", "program": "dft", "energy_above_hull_meV_per_atom": 0, "magnetic_order": "none"}, "notes_on_the_results": {"notes": ["The surface stress isn't converged with thickness: a thinner slab gives 0.9 N/m.", "The remaining notes are on the crystal's structure and ground state.", "At its size, the gap in r²SCAN+rVV10 is typically 20 to 40% too narrow, by our tests, and can be under half the real one."]}, "run_times": {"this_property": ["The learned potential PET-OMat, first guess at the structure, which DFT may not use (26 atoms): 10 s on 4 vCPUs (Intel Xeon).", "The learned potential PET-OMat, screening and relaxations of candidate slabs, 3 runs (at most 128 atoms): from 68 s (1 face) to 5.5 min (14 faces) on 16 vCPUs, summing to 7.9 min.", "r²SCAN+rVV10 relaxation in a fixed cell, 6 runs (cell with vacuum): from 35 s (26 atoms, 12 k-points, 6 steps) to 2.8 min (78 atoms, 12 k-points, 7 steps) on 16 vCPUs (AMD EPYC), summing to 10 min.", "r²SCAN+rVV10 single point, 11 runs: from 17 s (26 atoms, 63 k-points) to 2.0 min (104 atoms, 12 k-points, cell with vacuum) on 16 vCPUs (AMD EPYC), summing to 8.1 min.", "r²SCAN+rVV10 single point (26 atoms, 8 k-points, cell with vacuum): 41 s on 4 vCPUs (AMD EPYC).", "r²SCAN+rVV10 single point with band energies, 4 runs: from 15 s (26 atoms, 32 k-points, bands at 1 k-point) to 5.0 min (104 atoms, 12 k-points, bands at 14 k-points, cell with vacuum) on 16 vCPUs (AMD EPYC), summing to 11 min.", "r²SCAN+rVV10 single point with band energies (26 atoms, 24 k-points, bands at 1 k-point): 30 s on 4 vCPUs (AMD EPYC).", "HSE06 single point with band energies (26 atoms, 24 k-points, bands at 7 k-points): 41 s on 32 vCPUs (AMD EPYC).", "HSE06 single point, 3 runs (cell with vacuum): from 82 s (26 atoms, 8 k-points) to 3.0 min (52 atoms, 4 k-points) on 16 vCPUs (AMD EPYC), summing to 7.1 min.", "Together these used 12 vCPU-hours.", "These runs were for 3 cuts of its faces together."]}}